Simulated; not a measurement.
{"formula": "Cd2Si2AsP3", "space_group": "C2", "property": "Seebeck coefficient against doping and temperature", "of": {"carriers": "holes"}, "method": {"name": "Boltzmann equation at a constant relaxation time, on HSE06's bands with spin–orbit coupling, as our own script fitted them to its levels and r²SCAN's", "program": "The DFT code and BoltzTraP2 26.3.1"}, "notes": ["BoltzTraP2 interpolated the bands from 405 k-points that symmetry leaves distinct, and misses further points near the edges by about 1 meV.", "Each mass is that of one parabolic band with as many holes and the same conductivity or Seebeck coefficient.", "The values without an axis are for grains of all orientations side by side. In so low a symmetry the axes are the conductivity's principal ones, which are found anew at each doping and temperature.", "While one sign of carrier conducts, the coefficient depends on how the relaxation time changes with energy, and not on its length. The second set of values has scattering in proportion to the density of states, which in doped crystals missed measurements by more, nearly always falling short, and sometimes had the wrong sign.", "Doping only moves the Fermi level in the static crystal's bands, which is crude at 10²¹ per cm³. Phonon drag and polarons are left out, and whether the crystal can be so doped or so heated isn't calculated.", "The remaining notes are on the crystal's structure and ground state.", "The gap in r²SCAN is typically 20 to 30% too narrow, by our tests."], "caution": "Some of these results are doubtful; see the notes after them.", "structure": {"cell": {"a": 12.007, "b": 5.73, "c": 5.77, "beta": 118.15}, "sites": [["Cd", "4c", 0.1289, 0, 0.8713], ["Si", "4c", 0.1271, 0.4871, 0.3822], ["As", "2a", 0, 0.7016, 0], ["P", "2b", 0, 0.2861, 0.5], ["P", "4c", 0.2497, 0.2394, 0.2969]], "relaxed_in": "r²SCAN", "starting_structure": "a calculated one from the Open Quantum Materials Database"}, "values": {"net_doping_per_cm3": [1e+18, 1e+19, 1e+20, 1e+21], "seebeck_coefficient_microvolt_per_K": {"300 K": [393, 218, 123, 78], "600 K": [593, 401, 242, 124], "900 K": [701, 504, 317, 156]}, "seebeck_coefficient_with_scattering_by_density_of_states_microvolt_per_K": {"300 K": [294, 116, 18, 5], "600 K": [430, 238, 79, 12], "900 K": [532, 335, 153, 36]}, "seebeck_coefficient_by_axis_microvolt_per_K": {"best conducting": {"300 K": [383, 207, 106, 59], "600 K": [559, 367, 208, 103], "900 K": [667, 470, 285, 142]}, "second": {"300 K": [412, 236, 131, 97], "600 K": [609, 416, 250, 127], "900 K": [710, 513, 324, 168]}, "third": {"300 K": [401, 228, 156, 79], "600 K": [646, 455, 294, 144], "900 K": [743, 545, 354, 159]}}, "conductivity_over_relaxation_time_1e18_per_ohm_m_s": {"300 K": [0.073, 0.67, 5.3, 37], "600 K": [0.05, 0.49, 4.4, 33], "900 K": [0.036, 0.36, 3.5, 28]}, "conductivity_over_relaxation_time_by_axis_1e18_per_ohm_m_s": {"best conducting": {"300 K": [0.13, 1.1, 8.1, 39], "600 K": [0.073, 0.71, 5.9, 34], "900 K": [0.045, 0.45, 4.1, 28]}, "second": {"300 K": [0.056, 0.54, 5.0, 37], "600 K": [0.045, 0.45, 4.2, 32], "900 K": [0.035, 0.35, 3.3, 27]}, "third": {"300 K": [0.036, 0.33, 2.8, 36], "600 K": [0.032, 0.32, 3.1, 32], "900 K": [0.029, 0.29, 2.9, 27]}}, "undoped_seebeck_coefficient_microvolt_per_K": {"900 K": -346}, "undoped_seebeck_coefficient_with_scattering_by_density_of_states_microvolt_per_K": {"900 K": -783}, "undoped_seebeck_coefficient_by_axis_microvolt_per_K": {"best conducting": {"900 K": -343}, "second": {"900 K": -434}, "third": {"900 K": -236}}, "undoped_conductivity_over_relaxation_time_1e18_per_ohm_m_s": {"900 K": 3.4e-05}, "undoped_conductivity_over_relaxation_time_by_axis_1e18_per_ohm_m_s": {"best conducting": {"900 K": 3.8e-05}, "second": {"900 K": 3.6e-05}, "third": {"900 K": 2.8e-05}}, "undoped_carriers_of_each_sign_per_cm3": {"900 K": 320000000000000.0}, "fermi_level_below_the_valence_band_top_eV": {"300 K": [-0.05, 0.02, 0.12, 0.27], "600 K": [-0.19, -0.07, 0.07, 0.24], "900 K": [-0.38, -0.2, -0.01, 0.2]}, "conductivity_mass_in_electron_masses": {"300 K": [0.39, 0.42, 0.53, 0.75], "600 K": [0.56, 0.57, 0.64, 0.86], "900 K": [0.77, 0.78, 0.81, 1.0]}, "seebeck_mass_in_electron_masses": {"300 K": [0.46, 0.52, 1.0, 2.7], "600 K": [1.1, 1.1, 1.5, 2.4], "900 K": [1.7, 1.7, 1.8, 2.2]}, "highest_power_factor_over_relaxation_time_1e10_W_per_m_K2_s": {"300 K": 23, "600 K": 51, "900 K": 67}, "doping_at_that_power_factor_per_cm3": {"300 K": 9e+20, "600 K": 9e+20, "900 K": 9e+20}, "seebeck_coefficient_at_that_power_factor_microvolt_per_K": {"300 K": 81, "600 K": 130, "900 K": 161}, "with_a_coefficient_of_at_least_100_microvolt_per_K": {"highest_power_factor_over_relaxation_time_1e10_W_per_m_K2_s": {"300 K": 17}, "doping_at_that_power_factor_per_cm3": {"300 K": 4e+20}, "seebeck_coefficient_at_that_power_factor_microvolt_per_K": {"300 K": 100}}, "gap_of_these_bands_eV": 1.9}, "ground_state": {"method": "r²SCAN", "program": "dft", "energy_above_hull_meV_per_atom": 3, "magnetic_order": "none"}, "notes_on_the_results": {"notes": ["The bands are r²SCAN's, corrected by a fit to HSE06's own levels at 55 k-points. Near the edges the fit misses a point that is left out of it by about 2 meV, on average.", "The bands have a gap of 1.90 eV, against a gap of 1.52 eV in r²SCAN with spin–orbit coupling.", "Within 0.3 eV of their top, the valence bands have maxima at Γ (one valley), at a point near k = (0.58, 0, −0.61) (2 valleys, with one spin, 0.19 eV lower), at a point near k = (0.56, 0, −0.61) (2 valleys, with one spin, 0.23 eV lower), at Γ (one valley, 0.25 eV lower) and further off at other points. Here k is in the reciprocal axes of the conventional cell. Valleys with a barrier of under 15 meV between them count as one. Where the coupling parts the spins, a valley that is named for a point may lie beside it.", "The undoped values hang on the gap, and the coefficient above all on the assumption that electrons and holes have the same relaxation time. At 900 K they hold only for a perfect crystal, since a real one's defects can outnumber so few carriers. At 900 K the coefficient can be tens of μV/K off, since the sums count no state over 18 kT from the Fermi level. At 300 and 600 K the gap is too wide for the sums to give them.", "The highest power factor is sought among the dopings of 10¹⁷ to 10²¹ per cm³ that give the coefficient the carriers' own sign, and leave the Fermi level within 0.5 eV of the gap. At 300 K its coefficient is under 100 μV/K in size, so the carriers' own conduction of heat would leave a poor thermoelectric."], "on_the_method": {"known_error": "In our only tests with gaps over 1 eV in r²SCAN, on three oxides and TiCoSb, whose gaps reach 2.2 eV, it fell short of all 14 measured coefficients, typically by a third."}}, "run_times": {"this_property": ["r²SCAN+SOC single point with band energies, 7 runs (8 atoms, 60 k-points): from 9 s (bands at 10 k-points) to 27 s (bands at 87 k-points) on 16 vCPUs (AMD EPYC), summing to 2.3 min.", "Gaussian-process model of a hybrid's correction to the bands, 3 runs: 2 s each on 4 vCPUs (AMD EPYC), summing to 6 s.", "HSE06+SOC single point with band energies, 2 runs (8 atoms, 3×3×3 k-mesh, light settings): 2.5 min (bands at 25 k-points) and 2.5 min (bands at 20 k-points) on 16 vCPUs (AMD EPYC).", "BoltzTraP2, band interpolation and Boltzmann transport (8 atoms, 14 bands, 405 irreducible k-points): 26 s on 4 vCPUs (AMD EPYC).", "BoltzTraP2, band interpolation and search for valleys (8 atoms, 14 bands, 405 irreducible k-points): 23 s on 4 vCPUs (AMD EPYC).", "Together these used 2.0 vCPU-hours."]}}